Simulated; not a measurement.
{"formula": "Nb3Br8", "space_group": "R-3m", "property": "electric field gradients and quadrupole couplings", "method": {"name": "r²SCAN+rVV10", "program": "dft", "known_error": "In our tests on 74 crystals, none a known magnet or with a U, 83 quadrupole couplings lay typically 10% from the measured ones, but small ones can be far off, and in four salts with nearly degenerate d orbitals Fe's Mössbauer splittings were mostly 1.6 to 3 times too large."}, "notes": ["The gradients are for atoms at rest. Vzz is the tensor's principal value of largest size. A coupling is the size of eQVzz/h, for the isotope's tabulated quadrupole moment Q (Stone, IAEA, INDC(NDS)-0833, 2021). A site's number counts its element's sites in the structure's order.", "The gradients are those of the magnetic state, whose order, uneven filling of the orbitals or slight distortion can give a site a gradient or an asymmetry that the structure's symmetry forbids. Where it makes a site's atoms differ, the largest is given. An NQR line leaves out the hyperfine field of that order, which would split it.", "The remaining notes are on the crystal's structure and ground state.", "r²SCAN+rVV10 can choose the wrong magnetic order, or give one to a crystal that really has none."], "caution": "Some of these results are doubtful; see the notes after them.", "values": {"sites": {"Nb": {"Vzz_1e21_V_per_m2": 2.79, "asymmetry": 0.95, "isotope": "93Nb", "quadrupole_coupling_size_MHz": 21.6, "highest_NQR_line_MHz": 3.32}, "Br1": {"Vzz_1e21_V_per_m2": -9.28, "asymmetry": 0.0, "Vzz_axis": "along c", "isotope": "79Br", "quadrupole_coupling_size_MHz": 69.2, "highest_NQR_line_MHz": 34.6}, "Br2": {"Vzz_1e21_V_per_m2": 7.89, "asymmetry": 0.0, "Vzz_axis": "along c", "isotope": "79Br", "quadrupole_coupling_size_MHz": 58.9, "highest_NQR_line_MHz": 29.5}, "Br3": {"Vzz_1e21_V_per_m2": -18.4, "asymmetry": 0.97, "Vzz_axis": "at 88° to its shortest bond (to Nb)", "isotope": "79Br", "quadrupole_coupling_size_MHz": 138, "highest_NQR_line_MHz": 78.9}, "Br4": {"Vzz_1e21_V_per_m2": -19.9, "asymmetry": 0.37, "Vzz_axis": "at 90° to its shortest bond (to Nb)", "isotope": "79Br", "quadrupole_coupling_size_MHz": 148, "highest_NQR_line_MHz": 75.8}}}, "structure": {"cell": {"a": 7.087, "c": 39.099}, "sites": [["Nb", "18h", 0.1343, 0.8657, 0.4154], ["Br", "6c", 0, 0, 0.2151], ["Br", "6c", 0, 0, 0.3648], ["Br", "18h", 0.1636, 0.8364, 0.9546], ["Br", "18h", 0.1666, 0.8334, 0.5398]], "relaxed_in": "r²SCAN+rVV10", "starting_structure": "a measured one from the Crystallography Open Database"}, "ground_state": {"method": "r²SCAN+rVV10", "program": "dft", "energy_above_hull_meV_per_atom": 0, "magnetic_order": "antiferromagnetic"}, "notes_on_the_results": {"notes": ["By Löwdin's projections, Br1's p orbital along the axis of Vzz holds 1.84 electrons, and the two across it 1.74 each on average; Br3's p orbital along the axis of Vzz holds 1.87 electrons, and the two across it 1.73 each on average; Br4's p orbital along the axis of Vzz holds 1.85 electrons, and the two across it 1.68 each on average. These counts move charge from anions to cations, so they compare only between sites with like neighbours, and to about 0.03 electron. In our tests an imbalance of under 0.2 electron followed the gradient poorly.", "Where the asymmetry is near 1, Vzz's sign and axis say little.", "The remaining notes are on the crystal's structure and ground state.", "Where a spin is spread over several atoms, as here, the gap in r²SCAN+rVV10 was typically about half of HSE06's in our tests."]}, "run_times": {"this_property": ["r²SCAN+rVV10 single point with electric field gradients (22 atoms, 81 k-points, spin-polarised): 55 s on 16 vCPUs (AMD EPYC).", "r²SCAN+rVV10 single point (22 atoms, 81 k-points, spin-polarised): 75 s on 16 vCPUs (AMD EPYC).", "Together these used 35 vCPU-minutes."]}}